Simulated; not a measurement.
{"formula": "CsAgBeCl4", "space_group": "P2_1/m", "property": "band gap", "method": {"name": "HSE06, without phonons or spin–orbit coupling, but for the values that name the coupling", "program": "dft"}, "notes": ["Coordinates of k are in the reciprocal axes of the conventional cell."], "values": {"band_gap_eV": 5.05, "gap_type": "indirect", "valence_top_at": "zone-boundary point k = (0.5, 0.5, −0.5)", "conduction_bottom_at": "Γ", "least_direct_gap_eV": 5.13, "least_direct_gap_at": "Γ", "band_gap_with_spin_orbit_eV": 5.02}, "structure": {"cell": {"a": 5.848, "b": 6.928, "c": 9.014, "beta": 106.43}, "sites": [["Cs", "2e", 0.2355, 0.25, 0.3972], ["Ag", "2e", 0.6544, 0.25, 0.9866], ["Be", "2e", 0.1411, 0.25, 0.7968], ["Cl", "2e", 0.0987, 0.25, 0.0099], ["Cl", "2e", 0.8339, 0.25, 0.628], ["Cl", "4f", 0.3412, 0.0122, 0.777]], "relaxed_in": "r²SCAN+rVV10", "starting_structure": "a calculated one from the Alexandria database"}, "ground_state": {"method": "r²SCAN+rVV10", "program": "dft", "energy_above_hull_meV_per_atom": 10, "band_gap_eV": 4.01, "magnetic_order": "none"}, "notes_on_the_results": {"notes": ["The gap with spin–orbit coupling is HSE06's, less the 0.03 eV that the coupling takes from the gap in r²SCAN on this structure."], "on_the_method": {"known_error": "In our tests on ten ionic halides to which it gave 4 to 6 eV, HSE06 was 1.1 to 2.6 eV narrower than the measured band gap."}}, "run_times": {"this_property": ["HSE06 single point with band energies (14 atoms, 16 k-points, bands at 5 k-points): 13 s on 16 vCPUs (Intel Xeon).", "r²SCAN single point (14 atoms, 30 k-points): 18 s on 4 vCPUs (Intel Xeon).", "r²SCAN single point (14 atoms, 120 k-points): 8 s on 16 vCPUs (Intel Xeon).", "r²SCAN single point with band energies (14 atoms, 30 k-points, bands at 75 k-points): 9 s on 16 vCPUs (Intel Xeon).", "r²SCAN single point with band energies (14 atoms, 30 k-points, bands at 18 k-points): 19 s on 4 vCPUs (Intel Xeon).", "r²SCAN+SOC single point with band energies (14 atoms, 30 k-points, with a search for the band edges over many further k-points): 23 s on 16 vCPUs (Intel Xeon).", "Together these used 17 vCPU-minutes.", "Of these, the runs added for a study of the band edges with spin–orbit coupling (methods run: r²SCAN, r²SCAN+SOC) used 13 vCPU-minutes.", "A calculation may also rest on runs that weren't added for it."]}}